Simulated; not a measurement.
{"formula": "ZnGeAs2", "space_group": "I-42d", "property": "phonon spectrum", "method": {"name": "harmonic phonons by finite displacements in r²SCAN", "program": "The DFT code for the forces and phonopy 4.13 for the interpolation, with our own scripts for the force constants and sums", "known_error": "In our tests of r²SCAN on insulators without moments, the highest optical frequency at Γ, without any longitudinal shift, was typically 1.3% from the measured one (91 crystals) and the entropy at 298 K 1.2% (62), with nine in ten within about 6 and 4%, but one soft polar mode was 30% too low."}, "notes": ["The force constants are from frozen waves at 4 distinct wavevectors, on a superlattice that is at least 11 Å across.", "The LO–TO splitting is from Born charges and ε∞ found by perturbation theory with r²SCAN.", "The optical frequencies at Γ are without the shift of the longitudinal modes.", "The sums over the modes are given whether or not the crystal survives to each temperature, and leave out anharmonicity and thermal expansion.", "An instability between the calculated wavevectors could be missed, as could a weak one to a uniform strain.", "The Debye temperature is that of a Debye spectrum with the same mean frequency, and can lie far from the usual one, which rests on the sound waves.", "The dispersion's lines are in the reciprocal axes of the conventional cell, and run from Γ up to the wave that doubles the primitive cell. A point with * is interpolated, which is least sure for the lowest branches, and can make a real mode imaginary. At ζ = 0 the longitudinal modes have their shift for that direction.", "Wavevectors q are in the reciprocal axes of the conventional cell."], "caution": "The crystal's structure or ground state is in some doubt; see the notes after the results.", "structure": {"cell": {"a": 5.673, "c": 11.199}, "sites": [["Zn", "4a", 0, 0, 0], ["Ge", "4b", 0, 0, 0.5], ["As", "8d", 0.2511, 0.25, 0.125]], "relaxed_in": "r²SCAN", "starting_structure": "a measured one from the Crystallography Open Database"}, "values": {"has_imaginary_modes": false, "highest_frequency_cm-1": 283, "optical_frequencies_at_gamma_cm-1": [75, 75, 98, 103, 110, 110, 186, 186, 194, 195, 215, 222, 232, 232, 244, 257, 257, 260, 268, 272, 272], "highest_longitudinal_frequency_at_gamma_cm-1": 283, "frequencies_at_zone_boundary_cm-1": {"q = (1/2, 1/2, 0)": [60, 60, 62, 62, 72, 72, 102, 102, 155, 155, 195, 195, 216, 216, 222, 222, 238, 238, 264, 264, 266, 266, 269, 269], "q = (0, 0, 1)": [66, 66, 68, 68, 79, 79, 81, 81, 130, 130, 203, 203, 219, 219, 229, 229, 235, 235, 262, 262, 270, 270, 273, 273], "q = (1/2, 0, 1/2)": [67, 70, 81, 82, 86, 94, 108, 112, 129, 136, 169, 178, 205, 209, 225, 233, 236, 238, 254, 258, 265, 270, 273, 278]}, "dispersion_cm-1": {"(ζ, 0, 0)": {"ζ = 0": [0, 0, 0, 75, 75, 98, 103, 110, 110, 186, 187, 194, 195, 215, 222, 232, 233, 244, 257, 257, 260, 268, 272, 283], "ζ = 1/4*": [40, 45, 63, 80, 81, 90, 100, 110, 112, 172, 176, 202, 203, 207, 212, 234, 234, 242, 256, 260, 263, 264, 273, 281], "ζ = 1/2*": [67, 73, 75, 78, 91, 102, 103, 107, 125, 151, 156, 189, 192, 219, 222, 234, 237, 238, 254, 257, 266, 269, 273, 278], "ζ = 3/4*": [70, 73, 76, 80, 82, 85, 87, 91, 133, 136, 176, 197, 202, 228, 228, 234, 234, 237, 261, 261, 265, 267, 273, 275], "ζ = 1": [66, 66, 68, 68, 79, 79, 81, 81, 130, 130, 203, 203, 219, 219, 229, 229, 235, 235, 262, 262, 270, 270, 273, 273]}, "(ζ, ζ, 0)": {"ζ = 0": [0, 0, 0, 75, 75, 98, 103, 110, 110, 186, 187, 194, 195, 215, 222, 232, 233, 244, 257, 257, 260, 268, 272, 283], "ζ = 1/8*": [26, 31, 48, 75, 81, 93, 99, 110, 111, 178, 182, 201, 202, 208, 216, 233, 234, 244, 257, 258, 261, 266, 272, 282], "ζ = 1/4*": [48, 60, 73, 76, 82, 92, 100, 100, 108, 177, 181, 195, 205, 208, 212, 233, 236, 241, 259, 260, 265, 265, 271, 278], "ζ = 3/8*": [61, 66, 66, 71, 77, 78, 88, 110, 127, 176, 189, 190, 205, 216, 220, 231, 235, 238, 261, 262, 266, 266, 270, 272], "ζ = 1/2": [60, 60, 62, 62, 72, 72, 102, 102, 155, 155, 195, 195, 216, 216, 222, 222, 238, 238, 264, 264, 266, 266, 269, 269]}, "(0, 0, ζ)": {"ζ = 0": [0, 0, 0, 75, 75, 98, 103, 110, 110, 186, 186, 194, 195, 215, 222, 232, 232, 249, 257, 257, 260, 272, 272, 276], "ζ = 1/4*": [17, 17, 34, 76, 76, 97, 99, 105, 105, 190, 190, 197, 197, 202, 231, 231, 231, 248, 257, 257, 260, 272, 272, 276], "ζ = 1/2*": [35, 35, 67, 76, 76, 91, 92, 96, 96, 181, 197, 197, 204, 206, 230, 230, 236, 245, 259, 259, 262, 272, 272, 275], "ζ = 3/4*": [53, 53, 73, 73, 83, 83, 86, 86, 100, 157, 202, 202, 212, 215, 229, 229, 235, 240, 261, 261, 266, 273, 273, 273], "ζ = 1": [66, 66, 68, 68, 79, 79, 81, 81, 130, 130, 203, 203, 219, 219, 229, 229, 235, 235, 262, 262, 270, 270, 273, 273]}}, "density_of_states": {"bin_width_cm-1": 20, "percent_of_modes": [0, 1, 3, 14, 11, 6, 1, 3, 6, 5, 8, 15, 6, 20, 0]}, "mean_frequency_cm-1": 177, "mean_frequency_by_element_cm-1": {"Zn": 152, "Ge": 191, "As": 182}, "debye_temperature_of_the_mean_frequency_K": 339, "widest_gap_cm-1": 0, "zero_point_energy_meV_per_atom": 32.8, "vibrational_free_energy_meV_per_atom": {"50 K": 32, "100 K": 28, "200 K": 10, "298 K": -19, "600 K": -152, "1000 K": -387}, "vibrational_entropy_J_per_K_mol_atoms": {"50 K": 3.7, "100 K": 11.2, "200 K": 24.1, "298 K": 33.0, "600 K": 49.8, "1000 K": 62.4}, "isochoric_heat_capacity_J_per_K_mol_atoms": {"50 K": 7.0, "100 K": 15.0, "200 K": 21.5, "298 K": 23.3, "600 K": 24.5, "1000 K": 24.8}, "isochoric_specific_heat_at_298_K_J_per_g_K": 0.323, "mean_on_site_force_constant_N_per_m": {"Zn": 107, "Ge": 186, "As": 171}, "rms_displacement_along_one_axis_at_298_K_Å": {"Zn": 0.105, "Ge": 0.087, "As": 0.088}, "rms_displacement_along_one_axis_at_0_K_Å": {"Zn": 0.047, "Ge": 0.041, "As": 0.041}, "rms_displacement_by_axis_at_298_K_Å": {"Zn": {"c": 0.106, "perpendicular to c": 0.105}, "Ge": {"c": 0.085, "perpendicular to c": 0.088}, "As": {"c": 0.088, "perpendicular to c": 0.088}}}, "measured": ["Measured: Debye temperature 263 K (from elastic constants).", "Measured: highest zone-centre phonon 276 cm⁻¹ (room-temperature micro-Raman).", "Measured: standard entropy 150.7 J/(mol K).", "Measured: standard entropy 150.7 J/(mol K), or 37.67 J/(K·mol of atoms)."], "ground_state": {"method": "r²SCAN", "program": "dft", "energy_above_hull_meV_per_atom": 0, "magnetic_order": "none"}, "notes_on_the_results": {"notes": ["The zone's boundary is listed only where a wave doubles the cell. The softest mode there has 48% of its kinetic energy on As, 36% on Zn and 17% on Ge. Zn moves furthest.", "The spectrum has no gap wider than 6 cm⁻¹.", "The remaining notes are on the crystal's structure and ground state.", "Only estimates put some other structures of this formula higher, so one may still be lower. They rest partly on a stored DFT result in the DFT code's r²SCAN+rVV10, shifted by a fit to the scale of the DFT code's r²SCAN, and partly on a structure that a learned potential relaxed, and DFT didn't.", "At its size, the gap in r²SCAN is typically 20 to 40% too narrow, by our tests, and can be under half the real one."]}, "run_times": {"this_property": ["r²SCAN single point (8 atoms, 288 k-points): 16 s on 4 vCPUs (AMD EPYC).", "r²SCAN single point, 31 runs: from 12 s (8 atoms, 288 k-points) to 42 s (16 atoms, 144 k-points) on 16 vCPUs, summing to 14 min.", "r²SCAN DFPT permittivity and Born charges with their ground state (8 atoms, 200 k-points, further k-points of its own for the field's response): 60 s on 16 vCPUs (AMD EPYC).", "phonopy, phonon spectrum and thermal properties from given force constants (8 atoms): 2 s on 4 vCPUs (AMD EPYC).", "phonopy, phonon density of states from given force constants (8 atoms): 2 s on 4 vCPUs (AMD EPYC).", "phonopy, phonon dispersion from given force constants (8 atoms): 1 s on 4 vCPUs (AMD EPYC).", "Together these used 4.0 vCPU-hours."]}}